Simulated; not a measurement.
{"material": "amorphous In₄₉Sn₃₆Ga₁₅ oxide", "family": "amorphous oxide semiconductors", "design": {"base": "In", "second": "Sn", "second_percent": 36, "third": "Ga", "third_percent": 15, "fourth": null, "fourth_percent": 0}, "nominal_atomic_percent": {"Ga": 5.6, "In": 18.28, "O": 62.69, "Sn": 13.43}, "method": "One cell of this glass, which learned potentials quenched from the melt and DFT then relaxed. One cell's values scatter about the glass's. Springs kept the hot anions from pairing. So fast a quench leaves more disorder than a real glass has, and the composition may really crystallise or unmix. VASP then calculated the cells in r²SCAN+rVV10 at one k-point, without spin. A cell counts as relaxed if no force is over 0.15 eV/Å. A learned potential proposes how the ions follow a strain or a field, and directions in which it slides are pinned. That can leave one cell's modulus a fifth too high. The moduli are Voigt's averages, an upper bound. Neighbours are counted within 1.32 times the cation's usual distance to its three nearest anions, and their means are over the cations. The mean bond length averages each kind of bond's median. The formation energy is from the elements' crystals and molecules, whose runs had their own cutoff and k-meshes, with no correction. The electrons' responses are plain r²SCAN's. ε∞ is from our DFT code, by perturbation theory on a 3×3×3 mesh, with the cells as VASP had relaxed them. The ions' part of κ is VASP's, with Born charges from a finite field at one k-point. The spectrum is VASP's, of independent electrons on a 3×3×3 mesh, with the empty bands raised by HSE06's shift. Tauc's line is fitted where α is 30,000 to 200,000 per cm, and no gap is given where it ends well below the cells' lowest transitions. The index is at 633 nm, from our DFT code's ε∞, with that spectrum's dispersion.", "check_against_measurements": {"summary": "Against measurements on dense films and bulk glasses of oxides and oxynitrides, this method's mean error, and its root-mean-square error in a change, were: density 1% low and 5% (45 cases); Young's modulus 18% low and 21% (29 cases); index 1% high and 3% (34 cases); dielectric constant κ 3% low and 37% (76 cases); Tauc gap 13% low and 23% (31 cases, and 1 with no value). Over amorphous materials of all sorts, they were 1% high and 2% for 50 bond lengths, and 1% high and 13% for 53 coordination numbers. No formation energy or thermal conductivity was compared. Those cases had ε∞ from VASP's finite field at one k-point, so the index and κ with our DFT code's ε∞ haven't been compared with measurements.", "properties": {"density": {"bar": "met", "least_change_taken_as_resolved": "12%"}, "Young's modulus": {"bar": "missed, with an error in a change of 21% (23% among films), against a bar of 11% and 64% for predicting no change", "least_change_taken_as_resolved": "26%"}, "refractive index": {"bar": "missed, with an error in a change of 4.1% among films, against a bar of 3.5% and 19% for predicting no change", "least_change_taken_as_resolved": "7%"}, "dielectric constant κ": {"bar": "missed, with an error in a change of 37% (45% among films), against a bar of 15% and 90% for predicting no change", "least_change_taken_as_resolved": "57%"}, "mean bond length": {"bar": "missed, with an error in a change of 2.7% among films, against a bar of 2% and 22% for predicting no change", "least_change_taken_as_resolved": "4%"}, "mean coordination number": {"bar": "missed, with an error in a change of 13% (15% among films), against a bar of 10% and 69% for predicting no change", "least_change_taken_as_resolved": "17%"}}}, "atoms_in_the_cell": {"Ga": 6, "In": 18, "O": 62, "Sn": 13}, "density_g_per_cm3": 6.612, "youngs_modulus_gpa": 112.801, "mean_coordination": 5.595, "mean_bond_length_angstrom": 2.099, "formation_energy_ev_per_atom": -1.807, "static_dielectric_constant": 18.238, "refractive_index": 2.149, "bulk_modulus_gpa": 114.783, "shear_modulus_gpa": 42.209, "electronic_dielectric_constant": 4.367, "hse06_gap_between_levels_at_gamma_ev": 2.427, "failures": [], "structure_from_the_learned_potential": {"cubic_cell_side_angstrom": 10.813, "positions_angstrom": {"Ga": [[10.781, 8.211, 3.593], [10.811, 9.701, 0.677], [9.541, 4.146, 7.193], [10.045, 7.414, 6.853], [6.292, 0.289, 1.182], [2.711, 0.285, 7.952]], "In": [[3.323, 10.588, 0.151], [9.864, 5.511, 9.608], [8.147, 6.336, 4.448], [2.918, 8.362, 5.839], [2.073, 5.569, 7.421], [0.149, 1.479, 9.045], [2.456, 5.435, 3.747], [8.972, 0.378, 3.134], [7.833, 1.483, 6.374], [0.044, 10.359, 5.991], [4.427, 3.009, 8.505], [7.113, 8.788, 6.32], [5.928, 0.07, 8.75], [3.98, 2.659, 2.404], [0.095, 2.831, 4.386], [7.595, 3.303, 2.196], [10.299, 5.536, 2.157], [2.048, 0.012, 3.213]], "O": [[6.328, 6.779, 1.612], [1.383, 9.212, 4.475], [8.887, 0.841, 8.29], [4.02, 1.037, 9.036], [2.45, 9.813, 9.255], [0.005, 10.11, 9.583], [3.465, 9.203, 1.849], [3.466, 10.237, 6.578], [10.06, 7.322, 5.011], [10.719, 5.559, 7.136], [5.581, 4.013, 2.068], [8.13, 6.931, 6.609], [7.274, 1.257, 2.391], [2.544, 5.213, 1.435], [8.995, 6.2, 0.48], [0.668, 0.912, 4.537], [10.319, 9.749, 2.527], [7.078, 0.678, 10.389], [8.951, 9.232, 0.215], [3.787, 3.897, 4.158], [8.843, 0.124, 5.12], [6.281, 10.706, 6.589], [7.134, 9.106, 8.568], [8.617, 4.74, 3.193], [9.39, 2.914, 5.908], [4.218, 3.949, 10.415], [1.071, 7.003, 2.683], [2.997, 7.389, 8.233], [1.171, 8.225, 0.297], [6.814, 7.946, 4.355], [2.682, 6.331, 5.628], [6.301, 2.056, 4.949], [0.531, 4.713, 3.908], [9.154, 7.394, 2.747], [7.394, 3.738, 0.117], [1.878, 2.447, 2.522], [9.296, 9.267, 6.944], [2.422, 3.852, 8.422], [5.486, 7.538, 7.205], [0.97, 8.47, 7.036], [9.791, 2.277, 2.646], [9.924, 3.33, 8.869], [4.92, 4.654, 7.296], [0.138, 4.231, 0.609], [6.15, 6.204, 9.475], [4.985, 9.463, 10.052], [3.873, 6.896, 3.044], [4.535, 9.323, 4.588], [4.164, 2.151, 6.485], [4.625, 1.072, 1.1], [1.669, 2.32, 10.385], [1.178, 5.968, 9.534], [6.626, 2.254, 8.205], [6.731, 4.989, 5.49], [9.999, 7.612, 8.845], [8.161, 4.832, 8.228], [1.331, 0.184, 1.166], [1.093, 0.885, 7.346], [3.819, 0.977, 3.716], [6.634, 9.385, 1.887], [9.72, 1.524, 0.021], [4.048, 6.795, 0.006]], "Sn": [[4.791, 7.723, 9.141], [7.994, 7.799, 1.196], [6.612, 5.805, 7.421], [8.988, 9.574, 8.956], [2.674, 7.326, 1.41], [5.293, 8.303, 3.04], [8.103, 2.325, 9.677], [5.193, 3.668, 5.504], [5.575, 5.231, 0.418], [4.746, 0.496, 5.378], [0.42, 2.236, 1.182], [2.134, 4.361, 10.435], [1.234, 8.204, 9.066]]}}, "structure_relaxed_by_dft": {"cubic_cell_side_angstrom": 10.803, "positions_angstrom": {"Ga": [[10.768, 8.192, 3.592], [0.0, 9.692, 0.676], [9.527, 4.14, 7.167], [10.037, 7.406, 6.852], [6.27, 0.289, 1.174], [2.709, 0.29, 7.945]], "In": [[3.311, 10.589, 0.151], [9.861, 5.503, 9.594], [8.136, 6.325, 4.446], [2.939, 8.346, 5.842], [2.08, 5.565, 7.422], [0.145, 1.48, 9.036], [2.443, 5.432, 3.748], [8.949, 0.362, 3.112], [7.833, 1.476, 6.353], [0.05, 10.344, 5.976], [4.422, 3.01, 8.493], [7.11, 8.785, 6.311], [5.923, 0.08, 8.737], [3.958, 2.672, 2.402], [0.134, 2.81, 4.366], [7.573, 3.291, 2.21], [10.28, 5.52, 2.155], [2.07, 10.768, 3.212]], "O": [[6.316, 6.774, 1.605], [1.394, 9.176, 4.48], [8.876, 0.841, 8.275], [4.016, 1.043, 9.037], [2.464, 9.791, 9.245], [0.015, 10.103, 9.568], [3.444, 9.202, 1.856], [3.487, 10.22, 6.585], [10.046, 7.295, 5.008], [10.712, 5.552, 7.148], [5.568, 4.014, 2.071], [8.118, 6.924, 6.614], [7.248, 1.253, 2.396], [2.557, 5.193, 1.437], [8.982, 6.195, 0.469], [0.707, 0.896, 4.538], [10.319, 9.736, 2.529], [7.071, 0.692, 10.376], [8.935, 9.231, 0.214], [3.778, 3.902, 4.164], [8.834, 0.109, 5.1], [6.281, 10.704, 6.577], [7.125, 9.097, 8.56], [8.596, 4.736, 3.184], [9.392, 2.897, 5.883], [4.222, 3.96, 10.391], [1.066, 6.986, 2.667], [3.007, 7.38, 8.227], [1.174, 8.218, 0.299], [6.795, 7.93, 4.359], [2.676, 6.322, 5.625], [6.296, 2.061, 4.93], [0.518, 4.711, 3.921], [9.13, 7.395, 2.744], [7.379, 3.746, 0.122], [1.861, 2.478, 2.531], [9.291, 9.262, 6.937], [2.408, 3.834, 8.41], [5.472, 7.544, 7.194], [0.976, 8.455, 7.034], [9.779, 2.261, 2.649], [9.916, 3.33, 8.859], [4.901, 4.666, 7.289], [0.138, 4.225, 0.604], [6.157, 6.217, 9.472], [4.998, 9.466, 10.067], [3.871, 6.891, 3.047], [4.531, 9.327, 4.572], [4.155, 2.148, 6.476], [4.606, 1.086, 1.099], [1.676, 2.309, 10.378], [1.188, 5.966, 9.533], [6.616, 2.265, 8.191], [6.728, 4.981, 5.489], [9.986, 7.607, 8.847], [8.138, 4.809, 8.217], [1.327, 0.195, 1.175], [1.087, 0.883, 7.335], [3.807, 0.987, 3.713], [6.626, 9.381, 1.892], [9.703, 1.522, 0.02], [4.045, 6.797, 0.004]], "Sn": [[4.793, 7.732, 9.14], [7.984, 7.789, 1.187], [6.599, 5.808, 7.42], [8.981, 9.568, 8.948], [2.674, 7.311, 1.406], [5.286, 8.297, 3.033], [8.091, 2.339, 9.664], [5.189, 3.669, 5.5], [5.588, 5.219, 0.413], [4.743, 0.501, 5.367], [0.416, 2.229, 1.181], [2.135, 4.35, 10.427], [1.238, 8.193, 9.06]]}}, "run_times": ["r²SCAN response to a field in our DFT code, 4 runs (99 to 102 atoms): 27 to 30 s each on one H100."]}